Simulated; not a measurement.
{"step": "SiH3SiH2SiH2* → SiH3SiH2* + SiH2*", "face": "δ-Ni₂Si(100)", "about": "Part of a network of reactions for the thermal atomic layer deposition of Ni2Si on itself. The slab was cut from the crystal at rev-vdW-DF2's lattice (a = 5.016, b = 3.715, c = 7.040 Å), and is 6.9 Å thick, with its lowest 44% of atoms held and Ni outermost. In rev-vdW-DF2 it had the lowest surface energy, by only 1 to 3%, of 57 endings of 9 low-index faces that aren't polar, each in its smallest cell, at chemical potentials midway between those of the film's equilibria with its two neighbouring solids. In rev-vdW-DF2's tests of this slab with Cl, CO and an adatom, a finer k-mesh than the energies' moved an energy of adsorption by up to 0.007 eV (0.5%), a wider cell (where the site was the same) by 0.009 eV (0.7%), and more held layers by 0.07 eV (5.0%), where the percentages are of those energies' mean size. The film is taken to be this form of the crystal, though it may grow in another, or be amorphous.", "method": "Plane-wave PAW DFT in our DFT code. rev-vdW-DF2 made the structures and vibrations, from starts that learned potentials proposed, and r²SCAN+rVV10, optB88-vdW and RPBE are single points on those structures. optB88-vdW is close kin to rev-vdW-DF2, so their agreement shows little, and RPBE has no dispersion, so it binds large fragments too weakly. A star marks what is adsorbed. Each fragment is alone in its cell on a clean face, where a film that grows is crowded and rough. Energies are electronic, with no zero-point energy unless they say so. The slab is Ni48Si24, with its lowest 32 atoms held, in a cell of 1.05 nm² by 22.5 Å, with a dipole correction. Its k-mesh is 2×2 shifted for structures and 3×3 for energies, which are extrapolated from a Gaussian smearing of 0.2 eV. Each energy had a search for lower electronic states. rev-vdW-DF2's also tested for a magnet, and the other methods have spin only where it found one. Wavenumbers are with the slab held still, so by the reduced mass the stretch of a bond to one of its atoms is too low, by up to about half where that atom is much the lighter. Reactants and products are each at their lowest found, and apart, from runs that aren't among those timed here. Atoms count as bonded within 1.22 times the sum of their covalent radii plus 0.1 Å, and hollows of different stacking aren't told apart.", "search": "The learned potential PET-MAD began 18 scans and 40 guesses with the bonds half made, and refined the lowest, which it also tried at 24 other places. Another learned potential climbed from 32 copies of the lowest tops. DFT tried 4 of the lowest paths, and a lower one may exist. Moves between sites and conformers are taken to be faster than the step. One calculator jumped between all these structures, which is the likely cause of any warning on its trajectory's energy.", "known_errors": ["Against 15 barriers of small molecules on Ru, Rh, Ir and NiAl, derived from measurements (three are those of functionals that match molecular beams, one of them RPBE), the mean absolute error was 0.41 eV (46% of the mean size) in rev-vdW-DF2, 0.50 (55%) in r²SCAN+rVV10, 0.35 (39%) in optB88-vdW and 0.16 (18%) in RPBE. On average rev-vdW-DF2 put the 7 from the gas 0.56 eV (77%) too low, the 5 splittings on the surface 0.29 eV (31%) too low and the 3 recombinations 0.28 eV (22%) too high. In rev-vdW-DF2, 29 differences between them of over 0.2 eV (0.87 on average) were 58% off, and 86% had the right sign. So rev-vdW-DF2 missed our pass mark (0.2 eV and 25%, with differences under 50% off and 85% right in sign). RPBE met it. Trends between faces are barely tested. No measured case had a halogen, a precursor or a large ligand, or was on Mo or a silicide.", "A random 162 steps were searched again on PET-MAD alone, about three times as hard and from another seed. In rev-vdW-DF2 its top was over 0.1 eV lower (about 14% of a typical barrier) in 24, and that much higher in 11. Only 10 of the lower ones were converged saddles that lead to the products, and those were at most 0.5 eV lower.", "As a test of the program alone, VASP made r²SCAN+rVV10 single points on the same structures for 1099 steps of smaller fragments without spin. Its barriers differed from our DFT code's by a mean 0.004 eV (0.6% of their mean size), and by at most 0.03."], "outcome": "On the lowest proposed path DFT couldn't converge this step's saddle, so the barrier is only an estimate, which may be too high or too low. The top is no stationary point: DFT relaxed it with its reacting coordinates held where PET-MAD's path was highest, and with springs on any other bond within the adsorbate that was about to part. ", "reaction_energy_eV": {"rev-vdW-DF2": -0.24, "r²SCAN+rVV10": -0.39, "optB88-vdW": -0.2, "RPBE": -0.13, "range": "0.26 eV, 108% of their mean size (0.19 eV without RPBE)", "signs": "agree"}, "in_rev-vdW-DF2": {"apart": {"SiH3SiH2SiH2*": "Si to 3 Ni and 2 Si; H to 1 Ni (×4); Si to 2 Ni (×2)", "SiH2*": "Si to 3 Ni and 2 Si; H to 1 Ni", "SiH3SiH2*": "Si to 3 Ni and 1 Si; H to 1 Ni (×2); Si to 2 Ni"}, "at_the_top": {"bonds_to_the_slab_Å": {"Si1–Ni(s)": [2.29, 2.29, 2.45], "Si1–Si(s)": [2.82, 2.86, 2.9], "H2–Ni(s)": [1.63], "H3–Ni(s)": [1.62], "Si4–Ni(s)": [2.27, 2.28], "H5–Ni(s)": [1.56], "Si7–Ni(s)": [2.27, 2.3], "H8–Ni(s)": [1.6]}, "own_bonds_Å": {"Si1–H2": 1.68, "Si1–H3": 1.68, "Si4–H5": 1.78, "Si4–H6": 1.49, "Si4–Si7": 2.8, "Si7–H8": 1.67, "Si7–H9": 1.5, "Si7–H10": 1.5}, "bader_charge_e": 0.38, "bader_charges_e": {"Si1": 0.95, "Si4": 1.2, "Si7": 1.89}, "work_function_eV": {"clean": 4.95, "with_it": 4.89}, "d_band_centre_of_the_bonded_atoms_when_clean_eV": -1.53, "largest_move_of_a_slab_atom_Å": 0.58, "wavenumbers_cm-1": "46 54 130 166 207 224 251 260 298 307 324 450 453 497 544 592 657 708 851 927 988 1029 1227 1459 1466 1544 1584 2100 2110 2131"}}, "run_times": ["a search for a fragment's poses with the learned potential PET-MAD (82 atoms): 489 s on 16 vCPUs (AMD EPYC).", "a search for a step's saddles with the learned potential PET-MAD (82 atoms): 1,551 s on 16 vCPUs (AMD EPYC).", "rev-vdW-DF2 search for a saddle and its ends in our DFT code, with the learned potential PET-MAD choosing the steps, 3 runs (82 atoms): 310 to 1,756 s each on 16 vCPUs (AMD EPYC).", "rev-vdW-DF2 relaxation of a slab in our DFT code (72 atoms): 23 s on 16 vCPUs (AMD EPYC).", "rev-vdW-DF2 single point on a slab in our DFT code, with a search for lower electronic states, 3 runs (72 to 82 atoms): 21 to 255 s each on 16 vCPUs (AMD EPYC).", "r²SCAN+rVV10 single point on a slab in our DFT code, with a search for lower electronic states, 2 runs (72 to 82 atoms): 89 to 100 s each on 16 vCPUs (AMD EPYC).", "optB88-vdW single point on a slab in our DFT code, with a search for lower electronic states, 2 runs (72 to 82 atoms): 32 s each on 16 vCPUs (AMD EPYC).", "RPBE single point on a slab in our DFT code, with a search for lower electronic states, 2 runs (72 to 82 atoms): 26 to 37 s each on 16 vCPUs (AMD EPYC).", "searches for saddles and their ends with a learned potential, and not DFT (82 atoms): 22 s on one shared H100.", "rev-vdW-DF2 force constants of an adsorbate by finite differences in our DFT code, 2 runs (82 atoms): 280 to 355 s each on 16 vCPUs (AMD EPYC)."]}